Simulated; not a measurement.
{"formula": "Ca2TiVO6", "space_group": "C2/m", "property": "relaxed structure and formation energy", "method": {"name": "r²SCAN+U (U = 1.4 eV on Ti and 1 eV on V)", "program": "dft", "known_error": "On oxides and halides with a U in our tests, it missed measured formation enthalpies by 0.03 eV per atom and volumes by 1% on average. Its competing phases and elements may have used any of our builds. Put on one zero, their energies agreed within 0.13 meV per atom in nine of ten, but about one magnetic run in fifty ended in another state."}, "notes": ["A learned potential took the relaxation's first steps, and DFT finished it. No distortion of lower symmetry was looked for, except any that an order of spins or orbitals brings, so the crystal may be unstable against one.", "The hull is built from a list of measured and predicted phases of these elements, in the same method. Most of those were relaxed by a learned potential and then loosely by DFT, which in a few left the potential's cell as it was.", "The energies of the metals with a U, and of O₂, F₂ and Cl₂, each have a shift that is fitted to measured formation enthalpies.", "A label such as O1 counts that element's sites, in the structure's order.", "The formation energy is relative to fcc Ca, Ti's fitted energy, V's fitted energy and O₂'s fitted energy.", "Its gap is called direct or indirect in the zone of the magnetic cell, which is twice as large as the crystal's primitive cell and folds its bands.", "In our tests on six oxides and oxyhalides of Ti or V with one d electron, the gap in r²SCAN with a U was 0.1 to 0.7 eV too narrow in three, but about 0.8 too wide in the three whose measured gaps are only 0.1 to 0.2 eV.", "r²SCAN+U can choose the wrong magnetic order, or give one to a crystal that really has none.", "A U can give moments to a compound with one d electron that really has none, as it does the metal SrVO₃, and VO₂, whose ions really pair."], "caution": "Some of these results are doubtful; see the notes after them.", "structure": {"cell": {"a": 9.222, "b": 5.422, "c": 5.431, "beta": 125.8}, "sites": [["Ca", "4i", 0.2499, 0, 0.7628], ["Ti", "2a", 0, 0, 0], ["V", "2d", 0, 0.5, 0.5], ["O", "4i", 0.2576, 0, 0.3388], ["O", "8j", 0.0447, 0.2493, 0.7963]], "relaxed_in": "r²SCAN+U (U = 1.4 eV on Ti and 1 eV on V)", "before_relaxation": {"source": "a calculated one from the Alexandria database", "space_group": "C2/m", "cell": {"a": 9.33, "b": 5.486, "c": 5.485, "beta": 125.73}, "sites": [["Ca", "4i", 0.2499, 0, 0.7643], ["Ti", "2a", 0, 0, 0], ["V", "2d", 0, 0.5, 0.5], ["O", "4i", 0.2565, 0, 0.3406], ["O", "8j", 0.0461, 0.2486, 0.7985]]}}, "values": {"formation_energy_eV_per_atom": -3.183, "energy_above_hull_meV_per_atom": 17, "band_gap_eV": 0.73, "gap_is_direct": false, "least_direct_gap_eV": 0.78, "density_g_per_cm3": 4.15, "volume_Å3_per_atom": 11.01, "magnetic_order": "antiferromagnetic", "kind_of_order_is_decided_in_this_method": true, "net_moment_μB_per_formula_unit": 0.0, "dimensions_of_bonding": 3, "is_polar": false, "nearest_neighbours_Å": {"V–O": 1.86, "Ti–O": 1.94, "Ca–O": 2.34}, "neighbours": {"Ca": "11 O (5 at 2.34 to 2.42 and 6 at 2.76 to 2.96 Å) [1 more O at 3.09 Å]", "Ti": "6 O (4 at 1.94 and 2 at 1.98 Å) [TiO₆ octahedron]", "V": "6 O (2 at 1.86 and 4 at 1.96 Å) [VO₆ octahedron]", "O1": "1 V at 1.86 Å, 1 Ti at 1.98 Å (V–O–Ti 153°) and 3 Ca (1 at 2.34 and 2 at 2.76 Å)", "O2": "1 Ti at 1.94 Å, 1 V at 1.96 Å (Ti–O–V 160°) and 4 Ca (2 at 2.42, 1 at 2.95 and 1 at 2.96 Å)"}, "shortest_distances_of_other_pairs_Å": {"Ca–Ti": 3.23, "Ca–V": 3.25, "Ca–Ca": 3.74, "Ti–V": 3.74}, "lowest_mixture_of_other_formulas": [{"formula": "CaTiO3", "space_group": "Pnma", "share_of_atoms": 0.5, "formation_energy_eV_per_atom": -3.455, "structure_is_from": "the Materials Project"}, {"formula": "CaVO3", "space_group": "P2_1/c", "share_of_atoms": 0.5, "formation_energy_eV_per_atom": -2.946, "structure_is_from": "the Materials Project"}], "energy_above_that_mixture_meV_per_atom": 17}, "notes_on_the_results": {"notes": ["Through its 11 O, Ca shares faces with 4 Ca, 3 Ti and 3 V, edges with 2 Ca, 1 Ti and 1 V, and corners with 10 Ca. Through its 6 O, Ti shares faces with 6 Ca, edges with 2 Ca, and corners with 6 V. Through its 6 O, V shares faces with 6 Ca, edges with 2 Ca, and corners with 6 Ti.", "Another structure of this formula, one from Alexandria in space group P2_1/c, lies 11 meV per atom below the crystal. That structure has a formation energy of −3.194 eV per atom and 11.0 Å³ per atom, and is listed with 20 atoms in its primitive cell. On its own mesh of k-points, that structure's gap is 0.6 eV in r²SCAN+U (a full calculation may find another magnetic order, and a gap that differs by about 1 eV).", "Occupations of the d shells' natural orbitals, out of 1 for each spin, with U = 1.4 eV on Ti and 1 eV on V: Ti, 0.29, 0.28, 0.20, 0.18, 0.17 in both spins; V, majority 0.97, 0.36, 0.29, 0.23, 0.22 and minority 0.32, 0.29, 0.19, 0.18, 0.14.", "The electrons with a U may settle in several states, and this is the lowest that a search found in this cell."]}, "run_times": {"relaxation_and_ground_state": ["The learned potential PET-OMat, first guess at the structure, which DFT may not use (10 atoms): 10 s on 4 vCPUs (AMD EPYC).", "r²SCAN+U single point, 9 runs: from 10 s (10 atoms, 72 k-points, spin-polarised) to 23 s (10 atoms, 192 k-points, spin-polarised, light settings) on 4 vCPUs (AMD EPYC), summing to 2.6 min.", "r²SCAN+U single point, 9 runs (spin-polarised): from 13 s (20 atoms, 96 k-points, light settings) to 34 s (20 atoms, 192 k-points) on 16 vCPUs (AMD EPYC), summing to 2.8 min.", "r²SCAN+U search for the lowest filling of the orbitals, 2 runs (spin-polarised, light settings): 18 s (20 atoms, 12 k-points) and 30 s (10 atoms, 3×3×3 k-mesh) on 4 vCPUs (AMD EPYC).", "r²SCAN+U relaxation, 2 runs (192 k-points, spin-polarised): 19 s (10 atoms, 8 steps) and 55 s (20 atoms, 7 steps) on 16 vCPUs (AMD EPYC).", "r²SCAN+U single point with band energies, 3 runs (20 atoms, 192 k-points, spin-polarised): from 29 s (bands at 30 k-points) to 68 s (bands at 294 k-points) on 16 vCPUs (AMD EPYC), summing to 2.3 min.", "Together these used 1.9 vCPU-hours."]}}